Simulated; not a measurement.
{"formula": "TmRuGe", "space_group": "Pnma", "property": "plasma frequency and Fermi velocity", "method": {"name": "r²SCAN", "program": "Our DFT code and BoltzTraP2 26.3.1", "known_error": "In our tests on 28 metals, its plasma frequencies missed the measured ones by 13% in the median and were mostly too high, most of all in the magnets Fe and FeSn, at 1.7 and 2.6 times the measured."}, "notes": ["BoltzTraP2 interpolated the bands from 432 irreducible k-points. The sums over the Fermi surface are at 300 K, without spin–orbit coupling. The plasma frequency is Drude's, unscreened. All electrons are taken to have one mean free path λ, which isn't calculated. Correlations that make electrons heavier are left out.", "The remaining notes are on the crystal's structure and ground state.", "Tm is calculated as trivalent, with its 4f electrons held in the core, so their moment and levels are left out. Its PAW file is pslibrary's, regenerated with an added f projector that was set by agreement with VASP."], "caution": "The crystal's structure or ground state is in some doubt; see the notes after the results.", "values": {"plasma_frequency_eV": 3.12, "rms_fermi_velocity_1e5_m_per_s": 2.96, "resistivity_times_mean_free_path_1e-16_ohm_m2": 16.1, "lowest_plasma_frequency_eV": 2.23, "highest_plasma_frequency_eV": 3.95, "resistivity_times_mean_free_path_along_best_axis_1e-16_ohm_m2": 11.0, "resistivity_times_mean_free_path_along_worst_axis_1e-16_ohm_m2": 27.8}, "structure": {"cell": {"a": 6.928, "b": 4.362, "c": 7.151}, "sites": [["Tm", "4c", 0.013, 0.25, 0.1928], ["Ru", "4c", 0.3448, 0.25, 0.9376], ["Ge", "4c", 0.2044, 0.25, 0.6069]], "relaxed_in": "r²SCAN", "starting_structure": "a calculated one from the Materials Project"}, "ground_state": {"method": "r²SCAN", "program": "our DFT code", "energy_above_hull_meV_per_atom": 0, "magnetic_order_without_4f_moments": "none"}, "notes_on_the_results": {"notes": ["The plasma frequency is 3.95 eV along b, 2.94 along c and 2.23 along a, with a root mean square of 3.12. On their own k-mesh, these sums have 0.77 states per eV and atom at the Fermi level.", "The resistivity times λ is 11.0 × 10⁻¹⁶ Ω m² along b, 16.7 along c and 27.8 along a, with a harmonic mean of 16.1.", "The remaining notes are on the crystal's structure and ground state.", "Learned potentials relaxed some other structures of this formula and put them higher, and DFT didn't calculate them, so one may still be lower."]}, "run_times": {"this_property": ["Our DFT code, r²SCAN single point with band energies, 5 runs (12 atoms, 192 k-points): from 13 s (bands at 168 k-points) to 18 s (bands at 320 k-points) on 16 vCPUs (AMD EPYC), summing to 79 s.", "BoltzTraP2, band interpolation and Boltzmann transport, 3 runs (12 atoms, 7 bands): from 4 s (72 irreducible k-points) to 6 s (432 irreducible k-points) on 4 vCPUs (Intel Xeon), summing to 14 s.", "Together these used 22 vCPU-minutes."]}}